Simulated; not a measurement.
{"step": "TiCpCl3* + Al* → TiCpCl2* + AlCl*", "abbreviations": {"Cp": "cyclopentadienyl, C5H5"}, "face": "γ-TiAl(110)", "about": "Part of a network of reactions for the thermal atomic layer deposition of TiAl on itself. The slab was cut from the crystal at rev-vdW-DF2's lattice (a = 2.808, c = 4.064 Å), and is 8.4 Å thick, with its lowest 57% of atoms held and Al outermost. Its indices are those of the usual four-atom cell, whose a is √2 times that one. In rev-vdW-DF2 it had the lowest surface energy, by only 1 to 3%, of 8 endings of 5 low-index faces that aren't polar, each in its smallest cell, at chemical potentials midway between those of the film's equilibria with its two neighbouring solids. In rev-vdW-DF2's tests of this slab with Cl, CO and an adatom, a finer k-mesh than the energies' moved an energy of adsorption by up to 0.02 eV (1.3%), a wider cell (where the site was the same) by 0.02 eV (1.4%), and more held layers by 0.09 eV (6.0%), where the percentages are of those energies' mean size. The film is taken to be this form of the crystal, though it may grow in another, or be amorphous. The clean slab has no moment in rev-vdW-DF2, but r²SCAN+rVV10 has a magnetic state that is 5 meV an atom lower, which isn't used.", "method": "Plane-wave PAW DFT in our DFT code. rev-vdW-DF2 made the structures and vibrations, from starts that learned potentials proposed, and r²SCAN+rVV10, optB88-vdW and RPBE are single points on those structures. optB88-vdW is close kin to rev-vdW-DF2, so their agreement shows little, and RPBE has no dispersion, so it binds large fragments too weakly. A star marks what is adsorbed. Each fragment is alone in its cell on a clean face, where a film that grows is crowded and rough. Energies are electronic, with no zero-point energy unless they say so. The slab is Al64Ti48, with its lowest 64 atoms held, in a cell of 1.83 nm² by 27.5 Å, with a dipole correction. Its k-mesh is 2×2 shifted for structures and 2×2 shifted for energies, which are extrapolated from a Gaussian smearing of 0.2 eV. Each energy had a search for lower electronic states. rev-vdW-DF2's also tested for a magnet, and the other methods have spin only where it found one. Wavenumbers are with the slab held still, so by the reduced mass the stretch of a bond to one of its atoms is too low, by up to about half where that atom is much the lighter. Reactants and products are each at their lowest found, and apart, from runs that aren't among those timed here. For a metal complex that any cycle doses, a whole silane, H2, O2, O3 and N2O, that is only among the forms in which it lands from the gas. Atoms count as bonded within 1.22 times the sum of their covalent radii plus 0.1 Å, and hollows of different stacking aren't told apart.", "search": "The learned potential PET-MAD began 18 scans and 40 guesses with the bonds half made, and refined the lowest, which it also tried at 24 other places. Another learned potential climbed from 32 copies of the lowest tops. DFT tried 4 of the lowest paths, and a lower one may exist. Moves between sites and conformers are taken to be faster than the step. One calculator jumped between all these structures, which is the likely cause of any warning on its trajectory's energy.", "known_errors": ["Against 15 barriers of small molecules on Ru, Rh, Ir and NiAl, derived from measurements (three are those of functionals that match molecular beams, one of them RPBE), the mean absolute error was 0.41 eV (46% of the mean size) in rev-vdW-DF2, 0.50 (55%) in r²SCAN+rVV10, 0.35 (39%) in optB88-vdW and 0.16 (18%) in RPBE. On average rev-vdW-DF2 put the 7 from the gas 0.56 eV (77%) too low, the 5 splittings on the surface 0.29 eV (31%) too low and the 3 recombinations 0.28 eV (22%) too high. In rev-vdW-DF2, 29 differences between them of over 0.2 eV (0.87 on average) were 58% off, and 86% had the right sign. So rev-vdW-DF2 missed our pass mark (0.2 eV and 25%, with differences under 50% off and 85% right in sign). RPBE met it. Trends between faces are barely tested. No measured case had a halogen, a precursor or a large ligand, or was on Mo or a silicide.", "In all 26 whole reactions that were checked against tabulated enthalpies (of metal halides, carbonyls and RuO₄), all four methods put the way from the gaseous precursor to the film too far uphill, by a mean 1.6 to 1.9 eV a molecule (47% to 57% of the mean size). Their spread doesn't show this error, and how it's shared among the steps is unknown.", "A random 162 steps were searched again on PET-MAD alone, about three times as hard and from another seed. In rev-vdW-DF2 its top was over 0.1 eV lower (about 14% of a typical barrier) in 24, and that much higher in 11. Only 10 of the lower ones were converged saddles that lead to the products, and those were at most 0.5 eV lower.", "As a test of the program alone, VASP made r²SCAN+rVV10 single points on the same structures for 1099 steps of smaller fragments without spin. Its barriers differed from our DFT code's by a mean 0.004 eV (0.6% of their mean size), and by at most 0.03."], "outcome": "The top is a saddle that was converged on DFT's forces, with a negative curvature along its mode. DFT relaxations from its two sides gave the structures before and after it. Those could stop at 0.05 eV/Å, so either may be a shelf and no true minimum.", "top_above_the_reactants_eV": {"rev-vdW-DF2": 0.22, "r²SCAN+rVV10": 0.23, "optB88-vdW": 0.23, "RPBE": 0.3, "range": "0.08 eV, 33% of their mean size (0.01 eV without RPBE)"}, "reaction_energy_eV": {"rev-vdW-DF2": -1.7, "r²SCAN+rVV10": -1.91, "optB88-vdW": -1.58, "RPBE": -1.32, "range": "0.59 eV, 36% of their mean size (0.33 eV without RPBE)", "signs": "agree"}, "rates": {"about": "By transition-state theory, at kT/h over the highest in free energy of the top and the two sides, with no tunnelling, diffusion or count of equivalent paths. Where two fragments meet, a constant is per site, and is to be multiplied by both coverages. The adsorbate's atoms vibrate harmonically on a rigid slab, with imaginary modes and those under 50 cm⁻¹ raised to that, which understates the entropy of what is loosely bound.", "°C": [200, 300, 400], "forward": {"rev-vdW-DF2_zero_point_change_to_the_top_eV": -0.01, "rev-vdW-DF2_prefactor_over_the_top_at_300_°C_per_s": "2.6e+12", "log10_rate_constant_per_s": {"rev-vdW-DF2": [10.2, 10.6, 10.9], "r²SCAN+rVV10": [10.1, 10.5, 10.8], "optB88-vdW": [10.1, 10.5, 10.8], "RPBE": [9.4, 9.9, 10.3], "range": [0.8, 0.7, 0.6], "range_without_RPBE": [0.1, 0.1, 0.1]}}, "backward": {"rev-vdW-DF2_zero_point_change_to_the_top_eV": -0.03, "rev-vdW-DF2_prefactor_over_the_top_at_300_°C_per_s": "2.0e+13", "log10_rate_constant_per_s": {"rev-vdW-DF2": [-6.8, -3.3, -0.8], "r²SCAN+rVV10": [-9.3, -5.3, -2.5], "optB88-vdW": [-5.7, -2.4, 0.0], "RPBE": [-3.6, -0.6, 1.5], "range": [5.7, 4.7, 4.0], "range_without_RPBE": [3.6, 2.9, 2.5]}}}, "in_rev-vdW-DF2": {"apart": {"TiCpCl3*": "Cl to 1 Al (×2)", "Al*": "Al to 4 Al and 1 Ti", "AlCl*": "Al to 4 Al and 1 Ti", "TiCpCl2*": "Ti to 4 Al and 1 Ti; Cl to 1 Al (×2)"}, "along_the_path": {"before": {"eV_against_the_top_on_the_structures_mesh": -0.16, "parting_Ti1–Cl12_Å": 2.38, "forming_Cl12–Al15_Å": 3.64, "bonded": "Cl to 1 Al (×2); Al to 4 Al and 2 Ti"}, "top": {"eV_against_the_top_on_the_structures_mesh": 0.0, "parting_Ti1–Cl12_Å": 2.45, "forming_Cl12–Al15_Å": 2.62, "bonded": "Cl to 1 Al (×2); Al to 4 Al and 2 Ti"}, "after": {"eV_against_the_top_on_the_structures_mesh": -1.98, "parting_Ti1–Cl12_Å": 4.78, "forming_Cl12–Al15_Å": 2.13, "bonded": "Ti to 4 Al and 1 Ti; Cl to 1 Al (×2); Al to 4 Al and 1 Ti"}}, "at_the_top": {"bonds_to_the_slab_Å": {"Cl12–Al(s)": [2.68], "Cl13–Al(s)": [2.48], "Al15–Ti(s)": [2.57, 3.23], "Al15–Al(s)": [2.61, 2.71, 2.99, 3.1]}, "own_bonds_Å": {"Ti1–C2": 2.39, "Ti1–C4": 2.4, "C2–C4": 1.41, "Ti1–C6": 2.34, "C4–C6": 1.42, "Ti1–C8": 2.29, "C6–C8": 1.42, "Ti1–C10": 2.31, "C2–C10": 1.42, "C8–C10": 1.43, "Ti1–Cl12": 2.45, "Ti1–Cl13": 2.4, "Ti1–Cl14": 2.23, "Cl12–Al15": 2.62}, "bader_charge_e": -0.96, "bader_charges_e": {"Ti1": 1.68, "C2": -0.14, "C4": -0.13, "C6": -0.15, "C8": -0.14, "C10": -0.15, "Cl12": -0.8, "Cl13": -0.77, "Cl14": -0.58, "Al15": -0.09}, "work_function_eV": {"clean": 4.27, "with_it": 4.2}, "d_band_centre_of_the_bonded_atoms_when_clean_eV": 1.13, "moment_of_the_cell_μB": 0.77, "largest_move_of_a_slab_atom_Å": 0.25, "wavenumbers_cm-1": "42i 25 41 44 51 54 59 74 100 115 125 134 151 195 223 231 243 266 319 359 425 588 593 789 792 808 826 829 882 898 1004 1010 1052 1056 1122 1249 1352 1359 1422 1427 3101 3115 3139 3142 3159", "structure_Å": "Ti1 0.00 0.00 4.01; C2 -1.66 1.62 3.44; H3 -1.67 2.09 2.45; C4 -2.35 0.44 3.79; H5 -2.99 -0.14 3.13; C6 -2.04 0.13 5.14; H7 -2.40 -0.74 5.69; C8 -1.16 1.13 5.63; H9 -0.72 1.16 6.62; C10 -0.91 2.05 4.57; H11 -0.26 2.92 4.61; Cl12 -0.51 -2.00 2.68; Cl13 1.61 1.06 2.59; Cl14 1.33 -0.97 5.52; Al15 -2.34 -3.02 1.12; Al(s) -0.26 -1.68 0.03; Al(s) 1.92 1.37 0.15; Ti(s) -2.66 -2.58 -1.39; Ti(s) -0.47 -4.24 -1.22; Al(s) -5.04 -3.60 -0.01; Al(s) -2.63 -0.15 -0.04; Al(s) -2.89 -5.35 0.07"}}, "notes": ["TiCpCl3* is taken as it lands from the gas, with no full bond from its Ti to the slab. A form with one may be much lower, and may be the one in which it lands on another face.", "Whatever has over nine atoms other than H is in a wider cell than the rest. Each energy is taken against its own cell's clean slab."], "doubts": ["Some of these results are doubtful; see the notes after them."], "notes_on_the_results": {"doubts": ["TiCpCl3* has a moment, but r²SCAN+rVV10 would make the whole slab a magnet. So that method ran without spin, and its energy includes rev-vdW-DF2's change with spin, of -0.10 eV.", "TiCpCl3* has a moment in RPBE that differs from rev-vdW-DF2's by over 2 μB, so that energy may include the slab's own magnetism.", "TiCpCl2* has a moment, but r²SCAN+rVV10 would make the whole slab a magnet. So that method ran without spin, and its energy includes rev-vdW-DF2's change with spin, of -0.02 eV.", "TiCpCl2* has a moment in RPBE that differs from rev-vdW-DF2's by over 2 μB, so that energy may include the slab's own magnetism.", "The top has a moment, but r²SCAN+rVV10 would make the whole slab a magnet. So that method ran without spin, and its energy includes rev-vdW-DF2's change with spin, of -0.13 eV.", "The top has a moment in RPBE that differs from rev-vdW-DF2's by over 2 μB, so that energy may include the slab's own magnetism."]}, "run_times": ["a search for a fragment's poses with the learned potential PET-MAD (126 atoms): 911 s on 16 vCPUs (AMD EPYC).", "a search for a step's saddles with the learned potential PET-MAD (127 atoms): 3,044 s on 16 vCPUs (AMD EPYC).", "rev-vdW-DF2 search for a saddle and its ends in our DFT code, with the learned potential PET-MAD choosing the steps, 2 runs (127 atoms): 2,756 to 10,869 s each on 16 vCPUs (AMD EPYC).", "rev-vdW-DF2 relaxation of a slab in our DFT code (112 atoms): 58 s on 16 vCPUs (AMD EPYC).", "rev-vdW-DF2 single point on a slab in our DFT code, with a search for lower electronic states, 4 runs (112 to 127 atoms): 32 to 1,833 s each on 16 vCPUs (AMD EPYC, Intel Xeon).", "r²SCAN+rVV10 single point on a slab in our DFT code, with a search for lower electronic states, 2 runs (112 to 127 atoms): 96 to 174 s each on 16 vCPUs (AMD EPYC).", "optB88-vdW single point on a slab in our DFT code, with a search for lower electronic states, 2 runs (112 to 127 atoms): 53 to 734 s each on 16 vCPUs (AMD EPYC, Intel Xeon).", "RPBE single point on a slab in our DFT code, with a search for lower electronic states, 2 runs (112 to 127 atoms): 35 to 1,938 s each on 16 vCPUs (AMD EPYC, Intel Xeon).", "searches for saddles and their ends with a learned potential, and not DFT (127 atoms): 30 s on one shared H100.", "rev-vdW-DF2 force constants of an adsorbate by finite differences in our DFT code, 3 runs (127 atoms): 1,188 to 4,352 s each on 16 vCPUs (AMD EPYC, Intel Xeon)."]}